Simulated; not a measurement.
{"formula": "TaNb(PO4)3", "space_group": "R3c", "property": "band gap and magnetic moments under pressure", "method": {"name": "r²SCAN, from cells of slightly less and more volume with the shape and atoms relaxed, at 0 K", "program": "dft", "known_error": "In our tests of r²SCAN on nine mostly stiff crystals without moments, the gap's dE/d ln V was on average 1.0 eV from the measured one and its dE/dP 7 meV per GPa, though a soft crystal's error per GPa can be many times that, and those tests say nothing of a magnet's slopes."}, "notes": ["The slopes leave out spin–orbit coupling, which can change them.", "The remaining notes are on the crystal's structure and ground state.", "r²SCAN can choose the wrong magnetic order, or give one to a crystal that really has none."], "caution": "Some of these results are doubtful; see the notes after them.", "values": {"gap_slope_with_pressure_meV_per_GPa": 14.7, "gap_slope_with_log_volume_eV": -0.98, "least_direct_gap_slope_with_log_volume_eV": -0.84, "log_moment_slope_with_log_volume": 0.0, "hydrostatic_bulk_modulus_GPa": 66.6}, "structure": {"cell": {"a": 8.797, "c": 21.93}, "sites": [["Ta", "6a", 0, 0, -0.001], ["Nb", "6a", 0, 0, 0.2165], ["P", "18b", 0.0052, 0.287, 0.108], ["O", "18b", 0.021, 0.2028, 0.7663], ["O", "18b", 0.0328, 0.1969, 0.0521], ["O", "18b", 0.1521, 0.4666, 0.832], ["O", "18b", 0.1725, 0.4686, 0.1149]], "relaxed_in": "r²SCAN", "starting_structure": "a guess, made by putting other elements into another crystal's structure, and relaxing or resizing it with learned potentials"}, "ground_state": {"method": "r²SCAN", "program": "dft", "energy_above_hull_meV_per_atom": 0, "band_gap_eV": 0.34, "band_gap_with_spin_orbit_eV": 0.31, "magnetic_order": "ferromagnetic", "kind_of_order_is_decided_in_this_method": false}, "notes_on_the_results": {"notes": ["With 1% less and more volume (steps of 0.01 in ln V), and the shape and atoms relaxed, in the same magnetic order, the pressure changes by +0.61 and −0.72 GPa, which is a bulk modulus of 66.6 GPa. Each 1% of volume changes a by −0.03% and c by 1.07%.", "The r²SCAN gap changes by +11 meV when squeezed and by −8 meV when stretched, so dE/d ln V is −0.98 eV and dE/dP is 14.7 meV per GPa.", "The least direct gap changes by +10 meV when squeezed and by −7 meV when stretched, so its dE/d ln V is −0.84 eV and its dE/dP is 12.5 meV per GPa.", "The integral of the spin density's size, which is 0.06 μB per atom, changes by 0.00% when squeezed and by 0.00% when stretched, so d ln m/d ln V is 0.00. The net moment doesn't change.", "Its elastic constants didn't settle whether the structure is mechanically stable, and these results are for it with its symmetry kept.", "A slope of under 1 eV in the volume is within the method's error, so even its sign is unsure.", "The remaining notes are on the crystal's structure and ground state.", "The magnetic order is undecided, since the lowest states are too close to rank with confidence.", "The gap depends on the order: in r²SCAN and on the same k-points, another state, with opposed spins and no net moment, has a gap that is 0.10 eV wider.", "Without a U, the gap in r²SCAN of a compound with moments on an open d shell can be several times too narrow."]}, "run_times": {"this_property": ["r²SCAN relaxation in a fixed cell, 5 runs (34 atoms, 108 k-points, spin-polarised): from 35 s (1 step) to 77 s (6 steps) on 16 vCPUs (AMD EPYC), summing to 4.9 min.", "r²SCAN single point with band energies, 3 runs (34 atoms, 108 k-points, bands at 27 k-points, spin-polarised): 34 to 49 s each on 16 vCPUs (AMD EPYC), summing to 2.1 min.", "Together these used 1.9 vCPU-hours."]}}